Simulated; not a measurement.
{"formula": "BiCo2BP2O10", "space_group": "P2_1/m", "property": "surface energy and band edges", "of": {"face": "(0 1 0)", "termination": "half a plane of O, with half a plane of O at 1.12 Å, P at 1.31 Å, Co at 1.78 Å, O at 2.00 Å, O at 2.22 Å, BiBO2 at 3.42 Å, O at 4.61 Å, O at 4.83 Å, Co at 5.05 Å, P at 5.52 Å and 2 O at 5.68 Å beneath it as cut"}, "method": {"name": "r²SCAN+U (U = 2.3 eV on Co) on a slab, with HSE06 for the band edges that are marked so", "program": "dft", "known_error": "Magnets with a gap are untested, and on ten faces of other crystals ionisation energies were on average 0.8 eV too low in r²SCAN and 0.4 eV off in HSE06, and up to 1.7 and 1.1 too low. No slab in those tests had a U."}, "notes": ["The slab was started in the crystal's magnetic order, and no other was tried at the face.", "The band edges are the crystal's own, and leave out the face's states in the gap.", "The moments are sizes, for each element's outermost atoms, however deep those lie. Each is within a sphere whose radius is about 0.4 of its atom's shortest bond, so a change in that bond at the face changes the value by that alone.", "The cut isn't flat, but goes round some atoms.", "The cut breaks 12.9 Co–O (2.10 to 2.15 Å) and 6.5 Bi–O (2.45 Å) bonds per nm², for the two new faces together.", "The slab is bare and stoichiometric. A learned potential (PET-OMat) chose its cut and starting positions, from which r²SCAN+U relaxed it, with its middle held. A reconstruction may have been missed.", "The remaining notes are on the crystal's structure and ground state.", "In our tests on oxides, the gap in r²SCAN with a U missed measured ones by 0.5 eV on average, and was about as often too wide as too narrow.", "With spin–orbit coupling a gap in r²SCAN+U is usually too narrow, so it needn't be nearer the real one than the gap without.", "r²SCAN+U can choose the wrong magnetic order, or give one to a crystal that really has none."], "caution": "Some of these results are doubtful; see the notes after them.", "structure": {"cell": {"a": 5.064, "b": 11.292, "c": 6.441, "beta": 108.2}, "sites": [["Bi", "2e", 0.2478, 0.25, 0.0612], ["Co", "4f", 0.1453, 0.605, 0.6603], ["B", "2e", 0.4327, 0.25, 0.5145], ["P", "4f", 0.299, 0.5638, 0.214], ["O", "2e", 0.1438, 0.25, 0.3596], ["O", "2e", 0.6216, 0.25, 0.3859], ["O", "4f", 0.0959, 0.5465, 0.346], ["O", "4f", 0.145, 0.6245, 0.9954], ["O", "4f", 0.4323, 0.0524, 0.1788], ["O", "4f", 0.4569, 0.1441, 0.6554]], "relaxed_in": "r²SCAN+U (U = 2.3 eV on Co)", "starting_structure": "a measured one from the Crystallography Open Database", "slab": {"atoms": 128, "thickness_A": 22.6, "surface_cell": {"a": 6.84, "b": 9.35, "gamma": 104.3}}}, "values": {"surface_energy_J_per_m2": 1.3, "ionisation_energy_eV": 9.1, "electron_affinity_eV": 5.27, "ionisation_energy_hse06_eV": 9.62, "electron_affinity_hse06_eV": 4.7, "gap_at_face_eV": 3.11, "filled_surface_states_above_valence_top_eV": 0.45, "empty_surface_states_below_conduction_bottom_eV": 0.27, "tensile_surface_stress_averaged_over_directions_N_per_m": 1.2, "outer_atoms_move_out_from_slab_middle_A": {"O": 0.03}, "moment_within_spheres_of_topmost_atoms_μB": {"Co": 2.52}, "their_moment_within_spheres_in_the_crystal_μB": {"Co": 2.63}}, "ground_state": {"method": "r²SCAN+U", "program": "dft", "energy_above_hull_meV_per_atom": 0, "magnetic_order": "antiferromagnetic"}, "notes_on_the_results": {"notes": ["In HSE06 the crystal and the slab may have their open shells in different states, so its band edges are less sure.", "In the slab's middle, the orbitals that have a U started from the crystal's own filling. Near its faces they went on from a thinner slab's, which had started from that too. The free atoms were slightly shaken. Some or all of the outer Co ions ended in another filling than the crystal's. The outer ions' other fillings weren't searched, and one may lie lower.", "The values leave out spin–orbit coupling, which takes the crystal's gap from 3.84 to 3.63 eV, and can move both band edges.", "The remaining notes are on the crystal's structure and ground state.", "The ground state's band edges weren't searched for again with spin–orbit coupling, so its gap with that may be too wide."]}, "run_times": {"this_property": ["The learned potential PET-OMat, first guess at the structure, which DFT may not use (64 atoms): 17 s on 4 vCPUs (AMD EPYC).", "The learned potential PET-OMat, screening and relaxations of candidate slabs, 5 runs: from 9 s (at most 96 atoms) to 45 min (at most 200 atoms, 10 faces) on 16 vCPUs (AMD EPYC), summing to 60 min.", "r²SCAN+U relaxation in a fixed cell, 8 runs (spin-polarised): from 2.3 min (64 atoms, 3×3×3 k-mesh, 6 steps) to 12 min (192 atoms, 4 k-points, cell with vacuum, 8 steps) on 16 vCPUs (AMD EPYC), summing to 51 min.", "r²SCAN+U relaxation in a fixed cell (320 atoms, 4 k-points, spin-polarised, cell with vacuum, 7 steps): 13 min on 32 vCPUs (AMD EPYC).", "r²SCAN+U single point, 12 runs (spin-polarised): from 29 s (64 atoms, 3×3×3 k-mesh) to 9.8 min (320 atoms, 4 k-points, cell with vacuum) on 16 vCPUs (AMD EPYC), summing to 30 min.", "r²SCAN+U single point with band energies, 5 runs (spin-polarised): from 18 s (64 atoms, 12 k-points, bands at 1 k-point) to 46 min (320 atoms, 4 k-points, bands at 14 k-points, cell with vacuum) on 16 vCPUs (AMD EPYC), summing to 69 min.", "HSE06 single point with band energies (64 atoms, 12 k-points, bands at 1 k-point, spin-polarised): 1.8 min on 32 vCPUs (AMD EPYC).", "HSE06 single point, out of memory (192 atoms, 2 k-points, spin-polarised, cell with vacuum): 30 s on 16 vCPUs (AMD EPYC).", "HSE06 single point (128 atoms, 2 k-points, spin-polarised, cell with vacuum): 3.5 h on 32 vCPUs (Intel Xeon).", "HSE06 single point (64 atoms, 4 k-points, spin-polarised, cell with vacuum): 2.7 h on 16 vCPUs (AMD EPYC).", "Together these used 220 vCPU-hours.", "These runs were for 3 cuts of its faces together."]}}